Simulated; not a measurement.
{"formula": "Mg2ZnSnF8", "space_group": "Cmmm", "property": "infrared spectrum", "method": {"name": "r²SCAN, from the harmonic vibrations at Γ and the Born charges", "program": "dft", "known_error": "In our tests of r²SCAN on 200 measured infrared and Raman lines of 41 crystals, half of the frequencies were within 1.6% and nine in ten within 7%, soft ones worst, but no intensity was compared with a measurement."}, "notes": ["By symmetry, the optical modes are 5Ag + 3B1g + 3B2g + 4B3g, seen in Raman spectra alone; 6B1u + 5B2u + 6B3u, seen in infrared spectra alone; and Au, seen in neither.", "Only a few kinds of bond are examined in naming a mode's motion, so it may also stretch others.", "The lines are at their harmonic, transverse frequencies. Stability away from Γ wasn't calculated. Intensities are areas, averaged over directions and for a mole of the formula as it's written. A relative one has the largest as 100, and is null where symmetry forbids the line. Brackets give the direction of the field that is absorbed. Only the main shares of the kinetic energy are given.", "The values leave out spin–orbit coupling.", "The remaining notes are on the crystal's structure and ground state.", "The gap of a halide in r²SCAN is typically 25 to 35% too narrow, by our tests."], "caution": "Some of these results are doubtful; see the notes after them.", "structure": {"cell": {"a": 6.832, "b": 6.98, "c": 6.494}, "sites": [["Mg", "4k", 0, 0, 0.2362], ["Zn", "2b", 0.5, 0, 0], ["Sn", "2c", 0.5, 0, 0.5], ["F", "4i", 0, 0.1946, 0], ["F", "4j", 0, 0.1689, 0.5], ["F", "8o", 0.2877, 0, 0.216]], "relaxed_in": "r²SCAN", "starting_structure": "a calculated one from the Alexandria database"}, "values": {"infrared_active_lines": 17, "strongest_line_cm-1": 162, "its_intensity_km_per_mol": 827, "total_intensity_km_per_mol": 3869, "highest_polar_longitudinal_frequency_cm-1": 574, "lines": [{"frequency_cm-1": 45, "symmetry": "B1g", "relative_intensity": null, "raman_active": true, "kinetic_energy": "F 100%"}, {"frequency_cm-1": 49, "symmetry": "B3u (∥ a)", "relative_intensity": 2, "raman_active": false, "kinetic_energy": "Sn 52%, F 31%, Zn 16%"}, {"frequency_cm-1": 56, "symmetry": "B2u (∥ b)", "relative_intensity": 1, "raman_active": false, "kinetic_energy": "F 80%, Sn 17%"}, {"frequency_cm-1": 118, "symmetry": "B2u (∥ b)", "relative_intensity": 0, "raman_active": false, "kinetic_energy": "Zn 59%, Sn 25%, F 16%"}, {"frequency_cm-1": 118, "symmetry": "B1u (∥ c)", "relative_intensity": 21, "raman_active": false, "kinetic_energy": "Sn 42%, F 31%, Mg 21%"}, {"frequency_cm-1": 133, "symmetry": "B3g", "relative_intensity": null, "raman_active": true, "kinetic_energy": "F 99%"}, {"frequency_cm-1": 146, "symmetry": "B1g", "relative_intensity": null, "raman_active": true, "kinetic_energy": "F 100%"}, {"frequency_cm-1": 154, "symmetry": "Au", "relative_intensity": null, "raman_active": false, "kinetic_energy": "F 100%"}, {"frequency_cm-1": 159, "symmetry": "B3u (∥ a)", "relative_intensity": 0, "raman_active": false, "kinetic_energy": "F 70%, Zn 25%"}, {"frequency_cm-1": 159, "symmetry": "B1u (∥ c)", "relative_intensity": 63, "raman_active": false, "kinetic_energy": "F 90%"}, {"frequency_cm-1": 162, "symmetry": "B2u (∥ b)", "relative_intensity": 100, "raman_active": false, "kinetic_energy": "F 63%, Sn 24%"}, {"frequency_cm-1": 200, "symmetry": "B3g", "relative_intensity": null, "raman_active": true, "kinetic_energy": "F 99%", "motion": "stretches Mg–F"}, {"frequency_cm-1": 201, "symmetry": "B3u (∥ a)", "relative_intensity": 34, "raman_active": false, "kinetic_energy": "F 74%, Zn 19%"}, {"frequency_cm-1": 210, "symmetry": "B3g", "relative_intensity": null, "raman_active": true, "kinetic_energy": "Mg 79%, F 21%"}, {"frequency_cm-1": 213, "symmetry": "B1u (∥ c)", "relative_intensity": 0, "raman_active": false, "kinetic_energy": "Zn 61%, Sn 23%"}, {"frequency_cm-1": 249, "symmetry": "B2g", "relative_intensity": null, "raman_active": true, "kinetic_energy": "F 73%, Mg 27%", "motion": "stretches Zn–F"}, {"frequency_cm-1": 258, "symmetry": "B2u (∥ b)", "relative_intensity": 2, "raman_active": false, "kinetic_energy": "F 62%, Mg 30%", "motion": "stretches Zn–F"}, {"frequency_cm-1": 262, "symmetry": "B2g", "relative_intensity": null, "raman_active": true, "kinetic_energy": "F 78%, Mg 22%"}, {"frequency_cm-1": 265, "symmetry": "B1g", "relative_intensity": null, "raman_active": true, "kinetic_energy": "F 100%"}, {"frequency_cm-1": 284, "symmetry": "B3u (∥ a)", "relative_intensity": 9, "raman_active": false, "kinetic_energy": "F 92%"}, {"frequency_cm-1": 286, "symmetry": "B3g", "relative_intensity": null, "raman_active": true, "kinetic_energy": "F 82%, Mg 18%", "motion": "stretches Mg–F"}, {"frequency_cm-1": 290, "symmetry": "B1u (∥ c)", "relative_intensity": 59, "raman_active": false, "kinetic_energy": "F 72%, Mg 25%", "motion": "stretches Mg–F"}, {"frequency_cm-1": 318, "symmetry": "Ag", "relative_intensity": null, "raman_active": true, "kinetic_energy": "F 100%", "motion": "stretches Zn–F and Mg–F"}, {"frequency_cm-1": 331, "symmetry": "B1u (∥ c)", "relative_intensity": 19, "raman_active": false, "kinetic_energy": "F 69%, Mg 30%", "motion": "stretches Mg–F"}, {"frequency_cm-1": 335, "symmetry": "Ag", "relative_intensity": null, "raman_active": true, "kinetic_energy": "F 57%, Mg 43%"}, {"frequency_cm-1": 347, "symmetry": "B2u (∥ b)", "relative_intensity": 59, "raman_active": false, "kinetic_energy": "Mg 57%, F 41%", "motion": "stretches Mg–F"}, {"frequency_cm-1": 351, "symmetry": "B3u (∥ a)", "relative_intensity": 1, "raman_active": false, "kinetic_energy": "F 40%, Mg 39%, Zn 17%"}, {"frequency_cm-1": 423, "symmetry": "Ag", "relative_intensity": null, "raman_active": true, "kinetic_energy": "F 66%, Mg 34%"}, {"frequency_cm-1": 429, "symmetry": "B1u (∥ c)", "relative_intensity": 4, "raman_active": false, "kinetic_energy": "F 86%", "motion": "stretches Zn–F and Mg–F"}, {"frequency_cm-1": 437, "symmetry": "B2g", "relative_intensity": null, "raman_active": true, "kinetic_energy": "Mg 51%, F 49%", "motion": "stretches Mg–F"}, {"frequency_cm-1": 450, "symmetry": "B3u (∥ a)", "relative_intensity": 93, "raman_active": false, "kinetic_energy": "F 54%, Mg 45%", "motion": "stretches Mg–F"}, {"frequency_cm-1": 460, "symmetry": "Ag", "relative_intensity": null, "raman_active": true, "kinetic_energy": "F 77%, Mg 23%", "motion": "stretches Mg–F"}, {"frequency_cm-1": 491, "symmetry": "Ag", "relative_intensity": null, "raman_active": true, "kinetic_energy": "F 100%"}]}, "ground_state": {"method": "r²SCAN", "program": "dft", "energy_above_hull_meV_per_atom": 103, "magnetic_order": "none"}, "notes_on_the_results": {"notes": ["The second strongest line, at 450 cm⁻¹, is 93% as strong as the strongest, so a small error could make them change places.", "The Born charges, as means over directions and each element's atoms, are 2.23 for Mg, 2.25 for Zn, 3.03 for Sn and −1.22 for F. A line's dipole needn't follow from the mean Born charges, since their principal values run from 1.81 to 2.83 for Zn, from 2.40 to 3.47 for Sn and from −2.26 to −0.57 for F."]}, "run_times": {"this_property": ["r²SCAN DFPT Γ-point phonons, permittivity and Born charges with their ground state (12 atoms, 72 k-points, further k-points of its own for the field's response): 22 s on 16 vCPUs (Intel Xeon)."]}}